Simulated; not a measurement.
{"material": "amorphous SiO₂/largely crystalline HfO₂ with an oxide layer of 75% Sr and 25% Eu", "family": "dipole layers between amorphous silica and largely crystalline hafnia", "design": {"dopant": "Eu", "codopant": "Sr", "share": 75}, "added_cations_1e14_per_cm2": {"Eu": 1.81, "Sr": 5.44}, "method": "Learned potentials made this structure. NEP89 quenched the two films, and PET-MAD relaxed them, and then, with every mass set to 25 u, melted the middle of the stack at 5000 K, held it at 3200 K for 4.5 ps, cooled it to 1400 K in 9 ps and then to 100 K, and relaxed it. r²SCAN in VASP at 420 eV (PAW, Γ point, dipole correction) then relaxed it for up to 12 steps, towards 0.12 eV/Å. Atoms tagged 0 stayed where the potentials put them, and those tagged 2 moved as one body. A threshold shift is the vacuum step of a blank, which is the same stack with a layer of HfO₂, less this stack's. The learned potential is poor for open 4f shells, so it melted Y in place of Eu, and only the DFT relaxation tells the two apart. There Eu is trivalent, with its 4f electrons held in the core, so their levels are left out of the gap. Our DFT code has no PAW file of Eu, Gd or Yb with 4f in the core, so VASP calculated these cells. The undoped ones are our DFT code's.", "check_against_measurements": "This method missed its check: for six elements, differences between mean shifts were 0.32 V off, where 0.25 was allowed and predicting no change gives 0.44. That supports a large change's direction, and not its size. The other quantities are unchecked. No measured shift was compared for Eu. Measured with Sr alone, in other stacks: the most negative of five caps of unknown dose (Kirsch et al., Applied Physics Letters, 2008), whose shifts were 0.25 to 0.6 V in size (Sivasubramani et al., VLSI Symposium 2007).", "limits": "There is no silicon channel, gate metal or fixed charge, and the layer was put at the interface by hand. The potentials have no explicit long-range electrostatics. PET-MAD's energies favour large dipoles more than r²SCAN's do, so it probably exaggerates differences between layers. The slab's free faces can set its gap. The melt's height is fixed by an assumed volume for each oxide, which the added thickness mostly repeats.", "note": "This is one small glass. Its step scatters from glass to glass by 0.6 to 1.2 V, depending on the layer, so only the mean of many is a prediction. A state's shares are of its weight inside VASP's PAW spheres, and another division would give other shares.", "zero_of_the_shifts": "The blank only adds HfO₂ to HfO₂, which should shift nothing, yet its vacuum step lies 0.26 ± 0.05 V from that of the stack with no layer, for an unknown cause. So the zero of these shifts is unsure by about that much, and those from the blank were mostly more negative than the measured ones.", "threshold_shift_of_all_cells_V": {"mean": -1.008, "standard_error": 0.083, "cells": 128, "mean_from_the_stack_with_no_layer": -0.743}, "r2SCAN": {"vacuum_step_hafnia_less_silica_eV": -1.274, "slab_gap_eV": 4.199, "highest_filled_state_shares": {"O": 0.99, "Si": 0.01, "Hf": 0.0, "Sr": 0.01, "Eu": 0.0}, "lowest_empty_state_shares": {"O": 0.22, "Si": 0.01, "Hf": 0.66, "Sr": 0.08, "Eu": 0.03}, "threshold_shift_V": 0.39, "largest_force_left_eV_per_angstrom": 1.567, "dopants": {"Eu": {"effective_coordination_number": 4.61, "oxygen_bond_angstrom": 2.29, "share_of_its_oxygens_on_Si": 0.45, "share_of_its_oxygens_on_Hf": 0.64}, "Sr": {"effective_coordination_number": 5.33, "oxygen_bond_angstrom": 2.528, "share_of_its_oxygens_on_Si": 0.62, "share_of_its_oxygens_on_Hf": 0.46}}, "Si_O_Si_bridges": 42, "oxygens_on_one_Si": 13, "O_O_bonds": 0}, "structure_from_the_learned_potentials": {"cell_angstrom": [10.5, 10.5, 29.0], "elements": "O Si O O O O Si O O O Si O O Si O O Si Si Si O O Si O O O Si Si O Si O O O Si O O Si Si O O Si O Si O Si O O O O Si Si O O Si O O Si O O Si O O O O O O O Si O O O Si O O O Hf O O O O O Hf O O Hf O O Hf O O O Hf O O O Hf O O O Hf O Hf O O O O O O O O O O O Hf O O Hf Hf Hf O O Hf O O Hf Hf Hf Hf Hf Hf Hf O O O Hf Hf Hf O O O O O O Hf O O O O Sr Eu Sr O Sr O O Eu O Sr Sr O Sr O", "tags": "01001000101100110111010010110011010010011000100000010010000101110110111111221222111211221221211221211122211212222211212222212122211111112111121211111111111111111", "positions_angstrom": [[7.891, 5.193, 6.323], [9.28, 1.913, 10.602], [6.822, 0.282, 8.053], [1.609, 0.13, 8.003], [2.037, 1.332, 10.19], [0.536, 1.276, 5.882], [8.693, 3.921, 6.987], [8.406, 7.182, 8.024], [2.22, 7.721, 12.06], [0.491, 7.145, 7.917], [8.807, 4.638, 10.076], [7.851, 1.852, 9.851], [2.058, 3.404, 5.373], [9.74, 7.282, 8.963], [9.646, 6.031, 10.151], [6.743, 8.789, 10.085], [4.563, 2.6, 8.262], [3.618, 4.663, 15.035], [3.74, 1.897, 13.643], [7.234, 4.574, 10.52], [5.439, 8.671, 7.756], [9.126, 5.942, 15.125], [3.94, 5.146, 5.234], [1.858, 6.798, 5.644], [4.417, 5.363, 10.242], [4.308, 0.776, 5.933], [6.059, 5.677, 10.313], [2.223, 5.128, 14.394], [6.03, 9.64, 8.907], [7.02, 7.79, 5.85], [7.467, 8.857, 12.676], [7.63, 6.581, 15.022], [7.302, 1.797, 8.319], [9.926, 8.563, 9.834], [4.41, 7.724, 5.488], [0.564, 7.515, 6.32], [6.452, 8.289, 11.636], [9.622, 7.086, 5.692], [4.414, 2.258, 5.184], [3.718, 0.965, 10.584], [9.451, 1.026, 11.894], [1.221, 1.483, 8.806], [6.127, 2.892, 8.359], [3.434, 6.524, 5.97], [6.48, 6.613, 11.577], [3.928, 3.719, 7.307], [5.436, 10.142, 5.576], [4.317, 1.161, 7.525], [8.194, 6.815, 6.444], [3.628, 3.622, 5.718], [8.135, 2.38, 7.035], [2.179, 1.932, 14.002], [0.884, 2.815, 6.302], [3.536, 6.479, 7.58], [10.203, 1.463, 9.327], [1.424, 10.497, 6.382], [8.848, 4.271, 8.548], [2.868, 0.084, 5.645], [5.616, 8.594, 6.139], [9.584, 3.524, 10.972], [0.703, 9.109, 6.063], [3.018, 10.003, 11.241], [4.118, 1.614, 12.105], [4.913, 0.021, 9.791], [10.112, 3.799, 6.214], [4.073, 2.424, 9.76], [4.282, 6.562, 9.01], [1.507, 2.741, 7.818], [5.938, 6.42, 8.858], [8.941, 4.336, 14.712], [3.463, 8.451, 11.345], [3.681, 7.816, 9.826], [9.898, 1.298, 15.534], [9.91, 8.593, 19.389], [10.126, 0.665, 22.286], [8.379, 10.049, 21.999], [3.193, 8.635, 19.62], [6.627, 9.727, 23.811], [8.377, 7.325, 21.807], [8.374, 2.076, 21.8], [8.532, 2.775, 16.119], [4.455, 0.82, 14.652], [7.552, 6.962, 17.922], [4.875, 8.58, 23.388], [10.119, 6.195, 20.066], [4.671, 1.074, 17.886], [1.375, 8.581, 23.392], [1.375, 4.803, 22.002], [1.528, 5.952, 18.224], [4.875, 10.05, 21.997], [8.375, 3.327, 23.386], [6.495, 8.789, 19.733], [8.376, 4.8, 22.0], [8.332, 1.637, 17.862], [8.133, 7.679, 19.726], [3.127, 2.034, 23.756], [3.13, 7.286, 23.764], [4.878, 6.396, 18.033], [6.626, 5.914, 22.291], [3.147, 0.771, 20.091], [10.144, 4.962, 18.344], [2.867, 3.259, 19.444], [4.873, 4.802, 22.0], [6.622, 7.286, 23.759], [6.625, 2.035, 23.754], [8.276, 4.236, 19.04], [5.213, 3.9, 18.946], [4.872, 7.327, 21.804], [3.257, 6.102, 20.17], [4.873, 2.076, 21.8], [10.122, 2.033, 23.759], [1.375, 10.051, 21.999], [3.125, 0.665, 22.285], [1.372, 7.329, 21.81], [1.494, 8.733, 17.739], [8.558, 2.297, 19.692], [8.377, 8.579, 23.39], [3.381, 4.909, 18.485], [3.124, 9.727, 23.812], [1.372, 2.078, 21.802], [4.874, 3.327, 23.386], [10.127, 9.726, 23.815], [10.123, 7.284, 23.768], [1.214, 7.594, 19.519], [10.125, 5.917, 22.294], [1.357, 1.933, 19.675], [1.374, 3.329, 23.388], [6.627, 0.664, 22.284], [3.124, 5.917, 22.292], [5.671, 0.512, 16.138], [1.621, 1.024, 17.797], [3.175, 4.106, 16.561], [6.662, 1.448, 20.113], [6.677, 5.11, 18.23], [4.92, 7.546, 19.778], [4.803, 2.062, 19.634], [6.625, 4.475, 23.814], [6.59, 6.168, 20.208], [10.221, 6.678, 14.189], [10.076, 0.889, 20.09], [0.01, 3.375, 19.634], [10.125, 4.474, 23.816], [3.091, 9.994, 18.119], [3.123, 4.475, 23.816], [7.02, 4.161, 16.589], [4.892, 8.475, 12.113], [10.366, 3.516, 16.981], [1.497, 6.984, 15.81], [6.056, 7.582, 16.133], [6.56, 4.679, 13.897], [6.958, 9.55, 15.927], [8.273, 0.134, 13.817], [4.72, 5.857, 15.162], [9.772, 6.091, 16.655], [1.306, 2.33, 15.886], [4.362, 9.223, 16.804], [9.833, 10.226, 17.579], [0.625, 9.824, 11.267], [7.027, 1.757, 15.238], [0.973, 5.745, 12.357], [4.334, 3.43, 14.142]]}, "structure_after_r2SCAN": {"cell_angstrom": [10.5, 10.5, 29.0], "elements": "O Si O O O O Si O O O Si O O Si O O Si Si Si O O Si O O O Si Si O Si O O O Si O O Si Si O O Si O Si O Si O O O O Si Si O O Si O O Si O O Si O O O O O O O Si O O O Si O O O Hf O O O O O Hf O O Hf O O Hf O O O Hf O O O Hf O O O Hf O Hf O O O O O O O O O O O Hf O O Hf Hf Hf O O Hf O O Hf Hf Hf Hf Hf Hf Hf O O O Hf Hf Hf O O O O O O Hf O O O O Sr Eu Sr O Sr O O Eu O Sr Sr O Sr O", "tags": "01001000101100110111010010110011010010011000100000010010000101110110111111221222111211221221211221211122211212222211212222212122211111112111121211111111111111111", "positions_angstrom": [[7.891, 5.193, 6.323], [9.361, 1.937, 10.457], [6.822, 0.282, 8.053], [1.609, 0.13, 8.003], [1.985, 1.338, 10.22], [0.536, 1.276, 5.882], [8.693, 3.921, 6.987], [8.406, 7.182, 8.024], [2.297, 7.657, 12.216], [0.491, 7.145, 7.917], [8.831, 4.643, 10.064], [7.854, 1.865, 9.862], [2.058, 3.404, 5.373], [9.74, 7.282, 8.963], [9.688, 6.013, 10.102], [6.766, 8.869, 10.152], [4.563, 2.6, 8.262], [3.62, 4.586, 14.441], [4.101, 1.576, 13.565], [7.262, 4.609, 10.534], [5.439, 8.671, 7.756], [9.373, 6.254, 14.373], [3.94, 5.146, 5.234], [1.858, 6.798, 5.644], [4.455, 5.331, 10.217], [4.308, 0.776, 5.933], [6.083, 5.699, 10.306], [2.106, 4.635, 13.798], [6.03, 9.64, 8.907], [7.02, 7.79, 5.85], [7.105, 8.941, 12.863], [7.859, 6.846, 14.312], [7.302, 1.797, 8.319], [10.032, 8.496, 9.92], [4.41, 7.724, 5.488], [0.564, 7.515, 6.32], [6.375, 8.283, 11.624], [9.622, 7.086, 5.692], [4.414, 2.258, 5.184], [3.679, 0.886, 10.523], [9.595, 1.02, 11.692], [1.221, 1.483, 8.806], [6.127, 2.892, 8.359], [3.434, 6.524, 5.97], [6.521, 6.645, 11.559], [3.928, 3.719, 7.307], [5.436, 10.142, 5.576], [4.317, 1.161, 7.525], [8.194, 6.815, 6.444], [3.628, 3.622, 5.718], [8.135, 2.38, 7.035], [2.591, 1.394, 13.997], [0.884, 2.815, 6.302], [3.536, 6.479, 7.58], [10.158, 1.544, 9.122], [1.424, 10.497, 6.382], [8.848, 4.271, 8.548], [2.868, 0.084, 5.645], [5.616, 8.594, 6.139], [9.649, 3.529, 10.908], [0.703, 9.109, 6.063], [2.925, 9.928, 11.146], [4.368, 1.374, 11.958], [4.843, -0.064, 9.712], [10.112, 3.799, 6.214], [4.026, 2.381, 9.739], [4.293, 6.536, 8.994], [1.507, 2.741, 7.818], [5.957, 6.467, 8.864], [9.257, 4.643, 13.981], [3.403, 8.397, 11.312], [3.597, 7.715, 9.827], [9.853, 1.795, 14.72], [10.185, 9.12, 18.529], [10.272, 1.196, 21.401], [8.524, 10.58, 21.114], [3.31, 9.25, 18.948], [6.772, 10.258, 22.926], [8.523, 7.857, 20.922], [8.519, 2.607, 20.915], [8.704, 3.282, 15.439], [5.134, 0.604, 14.41], [7.85, 7.488, 17.093], [5.021, 9.111, 22.503], [10.226, 6.745, 19.246], [4.776, 1.666, 17.176], [1.52, 9.113, 22.507], [1.52, 5.334, 21.117], [1.686, 6.432, 17.401], [5.021, 10.581, 21.111], [8.52, 3.858, 22.501], [6.827, 9.39, 19.022], [8.522, 5.332, 21.114], [8.068, 2.0, 17.039], [8.395, 8.225, 18.889], [3.272, 2.566, 22.87], [3.276, 7.817, 22.879], [5.014, 6.908, 17.207], [6.771, 6.446, 21.405], [3.243, 1.347, 19.262], [10.299, 5.448, 17.68], [3.032, 3.86, 18.781], [5.019, 5.333, 21.115], [6.768, 7.818, 22.874], [6.77, 2.566, 22.868], [8.36, 4.71, 18.213], [5.394, 4.473, 18.128], [5.017, 7.858, 20.919], [3.369, 6.758, 19.307], [5.019, 2.607, 20.914], [10.268, 2.564, 22.873], [1.52, 10.582, 21.114], [3.271, 1.196, 21.399], [1.518, 7.86, 20.924], [1.856, 9.201, 16.87], [8.648, 2.79, 18.844], [8.522, 9.11, 22.505], [3.568, 5.477, 17.755], [3.27, 10.259, 22.927], [1.518, 2.609, 20.917], [5.02, 3.858, 22.5], [10.273, 10.257, 22.93], [10.268, 7.815, 22.883], [1.492, 8.107, 18.653], [10.27, 6.448, 21.408], [1.471, 2.561, 18.824], [1.519, 3.86, 22.503], [6.773, 1.195, 21.399], [3.27, 6.448, 21.407], [6.328, 0.999, 16.048], [1.777, 1.534, 17.048], [3.206, 4.391, 16.016], [6.774, 2.016, 19.301], [6.826, 5.749, 17.379], [5.156, 8.273, 18.797], [4.892, 2.713, 18.865], [6.77, 5.006, 22.928], [6.733, 6.773, 19.306], [10.403, 7.005, 13.381], [10.188, 1.467, 19.171], [0.134, 4.009, 19.073], [10.27, 5.005, 22.93], [3.293, 10.554, 17.453], [3.269, 5.006, 22.93], [7.219, 4.705, 15.797], [4.832, 8.44, 12.052], [10.393, 3.686, 16.586], [1.861, 7.241, 14.845], [6.461, 8.314, 15.063], [6.585, 4.828, 13.497], [7.675, 10.088, 15.667], [7.9, 0.644, 13.248], [4.523, 5.896, 14.232], [10.072, 6.356, 15.856], [1.358, 2.727, 15.098], [5.006, 9.64, 16.807], [9.988, 10.65, 16.672], [0.58, 9.639, 11.61], [7.056, 2.338, 14.647], [1.058, 5.567, 11.835], [4.449, 3.23, 13.88]]}, "run_times": ["melt and quench of 2 cells with the learned potential PET-MAD, 64 runs (161 atoms): 1,931 to 5,747 s each on 4 vCPUs (AMD EPYC, Intel Xeon).", "r²SCAN relaxation in VASP, 128 runs (161 atoms): 1,063 to 5,224 s each on 16 vCPUs (AMD EPYC, Intel Xeon).", "HSE06 single point in VASP, 4 runs (161 atoms): 1,303 to 2,457 s each on 16 vCPUs (AMD EPYC, Intel Xeon)."]}